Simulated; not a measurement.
{"formula": "NaLiTeCl6", "space_group": "P-31c", "property": "effective masses", "method": {"name": "r²SCAN+rVV10 without spin–orbit coupling or phonons, as the bare bands' conductivity masses, averaged over each edge's carriers at 300 K", "program": "The DFT code and BoltzTraP2 26.3.1"}, "notes": ["A carrier's mass is the harmonic mean over directions.", "The distance to the next band is the least at one k-point, among the states within 0.1 eV of the edge.", "Spin–orbit coupling on its heavy atoms can change the masses markedly.", "Coordinates of k are in the reciprocal axes of the conventional cell.", "The remaining notes are on the crystal's structure and ground state.", "The gap of a halide in r²SCAN+rVV10 is typically 25 to 35% too narrow, by our tests.", "With spin–orbit coupling a gap in r²SCAN+rVV10 is usually too narrow, so it needn't be nearer the real one than the gap without."], "caution": "Some of these results are doubtful; see the notes after them.", "structure": {"cell": {"a": 6.484, "c": 12.109}, "sites": [["Na", "2b", 0, 0, 0], ["Li", "2c", "1/3", "2/3", 0.25], ["Te", "2d", "2/3", "1/3", 0.25], ["Cl", "12i", -0.0018, 0.354, 0.6303]], "relaxed_in": "r²SCAN+rVV10", "starting_structure": "a calculated one from the Alexandria database"}, "values": {"electron_mass_mₑ": 6.5, "electron_masses_by_direction_mₑ": {"in the ab plane": 8.5, "along c": 4.5}, "electron_density_of_states_mass_mₑ": 13, "effective_density_of_conduction_states_at_300_K_per_cm3": 1.1e+21, "conduction_bottom_at": "Γ", "distance_to_the_next_conduction_band_eV": 0.0, "hole_mass_mₑ": 10, "hole_masses_by_direction_mₑ": {"in the ab plane": 7.5, "along c": 38}, "hole_density_of_states_mass_mₑ": 20, "effective_density_of_valence_states_at_300_K_per_cm3": 2.2e+21, "valence_top_at": "near k = (0.33, 0, 0)", "distance_to_the_next_valence_band_eV": 0.0}, "ground_state": {"method": "r²SCAN+rVV10", "program": "dft", "energy_above_hull_meV_per_atom": 9, "magnetic_order": "none"}, "notes_on_the_results": {"on_the_method": {"known_error": "We have no test on bands as narrow as its electrons' and holes', whose masses depend strongly on the functional, and whose real carriers often hop as small polarons."}}, "run_times": {"this_property": ["r²SCAN+rVV10 single point with band energies, 5 runs (18 atoms, 32 k-points): from 10 s (bands at 24 k-points) to 48 s (bands at 320 k-points) on 16 vCPUs (Intel Xeon), summing to 2.0 min.", "r²SCAN+rVV10 single point with band energies (18 atoms, 32 k-points, bands at 2 k-points): 13 s on 4 vCPUs (Intel Xeon).", "BoltzTraP2, band interpolation and Boltzmann transport (18 atoms, 8 bands, 153 irreducible k-points): 6 s on 4 vCPUs (AMD EPYC).", "Together these used 34 vCPU-minutes."]}}